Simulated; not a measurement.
{"series": "Cu in place of Ir at the interfaces of IrAl (CsCl type)", "what_changes": "the other material or the faces that meet", "about": "These values are gathered from the members' own records, and the series may have further members that aren't given here. A pair of members is compared in the methods that have both. The methods disagree on it if two put it in opposite orders, each by more than any stated margin, and it's otherwise too close to tell if one is within that margin. Signs are counted likewise. A percentage is null where the mean size is within the margin. Agreement between methods doesn't show that they're right.", "quantities": [{"quantity": "segregation energy, in eV: the guest's lowest form at the interface less its lowest in the bulk, so negative where it's bound", "methods_and_checks": ["r²SCAN relaxations, from a learned potential's search, with the other methods as single points on those structures, scaled to their own lattices. They're at 0 K, with one guest in a small periodic cell. A guest is kept to its named sort of site, in the bulk too, though it may prefer another. In our tests on 6 cases at interfaces, twice the area moved the lowest segregation energy by 0.04 eV on average (8% of the mean size, and at most 0.11 eV), and the change in the work of separation by 0.07 eV on average (8% of the mean size, and at most 0.18 eV). Harder searches on other potentials found a form over 0.05 eV lower, in the bulk or at the interface, in none of 20 random cases, and on the faces in 4 of 20. None of those tests had a compound wire or SiO2. Too few measurements could be compared to pass or fail our segregation energies at interfaces. Against the only one, a loosely measured enthalpy at Al's interface with Al₂O₃, r²SCAN bound the guest too weakly, by 57% of the measured size."], "members": [{"member": "coincidence interface of IrAl(110) with Ta-terminated WC-type TaN(0001)", "r²SCAN": 0.08, "PBEsol": 0.07, "RPBE": 0.04}, {"member": "metastable form of the coincidence interface of IrAl(110) with O-terminated α-quartz SiO2(0001)", "note": "The clean interface is only metastable. In r²SCAN, at the interface, the cell without the guest is magnetic, which may be an artefact. The clean interface already has Ir on sites of the crystal's Al (1.3 to 1.4 Å from the plane). Sites here are named by their atoms in the clean cell. So a guest or vacancy in such an atom's place is really on the other sublattice, and its binding includes that antisite's removal, while the other element in its place restores the crystal's order.", "r²SCAN": -2.21, "PBEsol": -2.07, "RPBE": -2.05}, {"member": "coincidence interface of IrAl(110) with O-terminated α-quartz SiO2(0001)", "note": "In r²SCAN, at the interface, the cell without the guest is magnetic, which may be an artefact. The clean interface already has Ir on sites of the crystal's Al (1.3 to 1.4 Å from the plane). Sites here are named by their atoms in the clean cell. So a guest or vacancy in such an atom's place is really on the other sublattice, and its binding includes that antisite's removal, while the other element in its place restores the crystal's order.", "r²SCAN": -2.13, "PBEsol": -1.98, "RPBE": -1.98}], "agreement": {"margin": 0.05, "all methods": {"on_each_member's_sign": {"agree": 2, "disagree": 0, "too_close_to_tell": 1}, "on_each_pair's_order": {"agree": 3, "disagree": 0}}, "PBEsol against r²SCAN": {"on_each_member's_sign": {"agree": 3, "disagree": 0}, "on_each_pair's_order": {"agree": 3, "disagree": 0}, "mean_difference": 0.0933, "mean_absolute_difference_as_percent_of_the_mean_size": 6.8, "mean_absolute_difference_in_changes_between_members_as_percent_of_their_mean_size": 7.0}, "RPBE against r²SCAN": {"on_each_member's_sign": {"agree": 2, "disagree": 0, "too_close_to_tell": 1}, "on_each_pair's_order": {"agree": 3, "disagree": 0}, "mean_difference": 0.09, "mean_absolute_difference_as_percent_of_the_mean_size": 7.9, "mean_absolute_difference_in_changes_between_members_as_percent_of_their_mean_size": 8.7}}}, {"quantity": "change in the ideal work of separation, in eV for each guest, when the interface is parted into two free faces, with the guest on the face of the wire", "methods_and_checks": ["r²SCAN relaxations, from a learned potential's search, with the other methods as single points on those structures, scaled to their own lattices. They're at 0 K, with one guest in a small periodic cell. A guest is kept to its named sort of site, in the bulk too, though it may prefer another. In our tests on 6 cases at interfaces, twice the area moved the lowest segregation energy by 0.04 eV on average (8% of the mean size, and at most 0.11 eV), and the change in the work of separation by 0.07 eV on average (8% of the mean size, and at most 0.18 eV). Harder searches on other potentials found a form over 0.05 eV lower, in the bulk or at the interface, in none of 20 random cases, and on the faces in 4 of 20. None of those tests had a compound wire or SiO2. This sort missed its lab check, of the sign of a guest's effect on adhesion. With the guest in the lowest form that counted on either face, r²SCAN (in some cases r²SCAN+rVV10) had the right sign in 12 of 13 cases where it lowers a measured adhesion, and in 6 of 11 where it raises one (3 of 11 before we found values on oxides' faces unsound, and stopped counting them). With the guest kept on the wire's face those were 9 of 13 and 9 of 11. Most of the measurements are loose, and a bare face can be far more reactive than a real one."], "members": [{"member": "coincidence interface of IrAl(110) with Ta-terminated WC-type TaN(0001)", "note": "In r²SCAN, on the faces, the cell without the guest is magnetic, which may be an artefact. The clean IrAl parts more easily within itself, so this isn't where the joint would break, and its own atoms may also gain by staying on the other face.", "r²SCAN": -0.58, "PBEsol": -0.61, "RPBE": -0.54}, {"member": "metastable form of the coincidence interface of IrAl(110) with O-terminated α-quartz SiO2(0001)", "note": "The clean interface is only metastable. In r²SCAN, at the interface, the cell without the guest is magnetic, which may be an artefact. In r²SCAN, on the faces, the cell without the guest is magnetic, which may be an artefact. The clean IrAl parts more easily within itself, so this isn't where the joint would break, and its own atoms may also gain by staying on the other face. So its faces are metastable, and the value of a guest that disturbs them is unsure by up to about 3.0 eV. The bare oxygen-rich face is far more reactive than a real one, and the lowest way of pairing its oxygens wasn't searched for. The clean interface already has Ir on sites of the crystal's Al (1.3 to 1.4 Å from the plane). Sites here are named by their atoms in the clean cell. So a guest or vacancy in such an atom's place is really on the other sublattice, and its binding includes that antisite's removal, while the other element in its place restores the crystal's order.", "r²SCAN": 0.18, "PBEsol": 0.21, "RPBE": 0.26}, {"member": "coincidence interface of IrAl(110) with O-terminated α-quartz SiO2(0001)", "note": "In r²SCAN, at the interface, the cell without the guest is magnetic, which may be an artefact. The clean IrAl parts more easily within itself, so this isn't where the joint would break, and its own atoms may also gain by staying on the other face. So its faces are metastable, and the value of a guest that disturbs them is unsure by up to about 1.8 eV. The bare oxygen-rich face is far more reactive than a real one, and the lowest way of pairing its oxygens wasn't searched for. The clean interface already has Ir on sites of the crystal's Al (1.3 to 1.4 Å from the plane). Sites here are named by their atoms in the clean cell. So a guest or vacancy in such an atom's place is really on the other sublattice, and its binding includes that antisite's removal, while the other element in its place restores the crystal's order.", "r²SCAN": 0.19, "PBEsol": 0.17, "RPBE": 0.22}], "agreement": {"margin": 0.05, "all methods": {"on_each_member's_sign": {"agree": 3, "disagree": 0}, "on_each_pair's_order": {"agree": 2, "disagree": 0, "too_close_to_tell": 1}}, "PBEsol against r²SCAN": {"on_each_member's_sign": {"agree": 3, "disagree": 0}, "on_each_pair's_order": {"agree": 2, "disagree": 0, "too_close_to_tell": 1}, "mean_difference": -0.00667, "mean_absolute_difference_as_percent_of_the_mean_size": 8.4, "mean_absolute_difference_in_changes_between_members_as_percent_of_their_mean_size": 7.8}, "RPBE against r²SCAN": {"on_each_member's_sign": {"agree": 3, "disagree": 0}, "on_each_pair's_order": {"agree": 2, "disagree": 0, "too_close_to_tell": 1}, "mean_difference": 0.05, "mean_absolute_difference_as_percent_of_the_mean_size": 15.8, "mean_absolute_difference_in_changes_between_members_as_percent_of_their_mean_size": 6.5}}}]}